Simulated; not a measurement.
{"material": "amorphous In₆₄Zn₂₃W₁₃ oxide", "nominal_atomic_percent": {"In": 24.81, "O": 61.24, "W": 5.04, "Zn": 8.91}, "how_its_cells_were_made": "The learned potential PET-MAD-S 1.6 cooled 6 melts of about 100 atoms (starting temperature 2900 to 3600 K) at 65 to 78 K/ps, with its pressure corrected to DFT's, to 45% of their starting temperature, and then to 300 K in a few ps. VASP, in r²SCAN+rVV10 without spin, then relaxed each glass's atoms and volume at 0 K. Springs kept the hot anions from pairing. So fast a quench leaves more disorder than a real glass has, and the composition may really crystallise or unmix.", "cell": "Number 4 of 6. One cell's values scatter about the glass's.", "atoms_in_the_cell": {"In": 26, "O": 63, "W": 5, "Zn": 9}, "structure": {"method": "A learned potential's quench, last relaxed in r²SCAN+rVV10 by our DFT code.", "cubic_cell_side_angstrom": 11.031, "positions_angstrom": {"In": [[0.82, 3.73, 8.58], [3.2, 10.25, 4.37], [9.34, 4.65, 10.16], [3.36, 7.48, 1.69], [5.0, 7.75, 5.57], [5.89, 4.65, 8.34], [3.62, 2.28, 8.43], [7.12, 10.41, 10.5], [6.75, 3.0, 0.03], [8.89, 8.05, 0.78], [1.83, 9.21, 7.13], [3.31, 6.53, 8.59], [3.16, 4.08, 11.01], [9.57, 1.28, 0.94], [3.35, 4.39, 5.86], [0.75, 6.53, 0.09], [1.64, 2.02, 2.91], [9.38, 4.65, 2.38], [8.92, 7.69, 4.58], [7.27, 4.95, 5.17], [4.96, 0.71, 1.85], [7.47, 7.45, 8.2], [0.33, 9.81, 2.17], [1.39, 7.49, 4.21], [9.22, 1.27, 8.47], [7.94, 10.49, 3.11]], "O": [[5.14, 4.03, 4.61], [9.85, 3.16, 8.7], [7.78, 1.29, 10.26], [5.2, 9.81, 5.03], [1.63, 2.12, 7.43], [6.72, 7.24, 0.8], [5.65, 0.71, 7.01], [7.92, 8.04, 2.71], [1.55, 6.56, 2.13], [9.13, 7.74, 6.75], [6.54, 10.51, 1.53], [9.65, 6.08, 0.85], [2.93, 3.53, 1.98], [7.71, 3.04, 5.71], [4.85, 3.26, 7.09], [10.58, 2.71, 5.5], [10.65, 8.44, 3.63], [0.59, 7.61, 6.19], [2.68, 4.54, 8.06], [4.85, 3.4, 9.91], [2.91, 6.12, 10.75], [0.72, 0.57, 4.18], [9.37, 5.53, 4.38], [1.04, 6.9, 8.89], [6.71, 6.88, 4.56], [3.46, 0.86, 3.17], [7.24, 5.16, 2.75], [11.02, 8.45, 0.4], [10.94, 9.09, 8.08], [0.42, 4.61, 10.46], [2.18, 2.66, 4.99], [10.56, 0.51, 6.81], [9.4, 6.52, 8.95], [3.21, 8.63, 8.54], [4.19, 6.19, 6.62], [1.85, 10.19, 10.33], [4.93, 7.85, 3.14], [8.87, 3.28, 0.83], [8.31, 9.72, 5.05], [0.65, 0.84, 1.44], [3.94, 8.7, 0.22], [10.94, 5.21, 7.05], [2.93, 8.41, 5.39], [2.23, 9.11, 2.81], [5.76, 2.59, 1.74], [2.16, 2.54, 10.0], [8.17, 8.73, 9.92], [6.4, 8.78, 6.91], [7.19, 5.66, 7.11], [1.78, 5.43, 4.7], [10.41, 0.52, 10.06], [7.33, 4.51, 9.85], [3.54, 0.22, 8.46], [0.14, 3.7, 2.94], [5.46, 6.62, 9.03], [6.8, 0.69, 4.67], [8.05, 10.84, 7.48], [9.3, 10.16, 1.44], [4.82, 5.72, 1.9], [8.94, 1.31, 2.95], [4.14, 0.46, 11.0], [5.52, 9.62, 9.54], [2.17, 10.95, 6.1]], "W": [[6.61, 10.55, 6.16], [3.67, 10.13, 9.86], [6.33, 6.76, 2.53], [10.72, 6.89, 7.66], [0.87, 1.42, 5.85]], "Zn": [[9.58, 9.78, 6.74], [10.97, 9.64, 9.9], [1.74, 4.81, 2.84], [8.9, 2.13, 4.6], [4.81, 3.91, 2.76], [11.0, 4.57, 5.07], [1.27, 1.01, 10.61], [5.88, 2.38, 5.6], [5.47, 7.8, 10.49]]}}, "density": {"method": "The volume that VASP's r²SCAN+rVV10 gave after the learned potential's quench.", "known_error": "It was 4% from the measured density (root mean square) in 45 oxide glasses and dense films.", "g_per_cm3": 6.81}, "thermal_conductivity": {"method": "Calculated by the harmonic theory of Allen and Feldman, in r²SCAN+rVV10 without spin, by our plane-wave PAW DFT code. That relaxed the cell's atoms again at its volume, to 0.003 eV/Å, and found its force constants by perturbation theory, at 500 eV and Γ. They were interpolated to 4×4×4 wavevectors, with the long-ranged forces of the Born charges. A mode's diffusivity sums its couplings to the others by the heat flux, and we gave that sum's delta function a Gaussian's standard deviation of 0.93 meV, which is four spacings of the lower half of the modes. The modes have Bose–Einstein statistics, and the structure is frozen at every temperature. Anharmonicity, the long free paths of sound waves, any electrons' heat and a film's interfaces are left out.", "known_error": "It usually reads low, and it failed its check on films. For about 55 bulk oxide glasses at room temperature, it gave a median 0.8 of the measured value, and 0.65 to 1.1 for eight in ten. About a quarter of those were measured as diffusivities, which we multiplied by our own heat capacities. For 19 oxide and nitride films the median was 0.8 too, but that range was 0.5 to 1.6, and it predicted the changes between one laboratory's films no better than assuming none. In–Zn and In–Ga–Zn oxides read 0.45 to 0.75, and no oxide of Hf or Zr could be checked. Other temperatures are nearly unchecked, and the cold values can be much lower still, as Si₃N₄'s was at 100 K.", "cautions": ["Some of these results are doubtful; see the notes after them."], "at_300_k_w_per_m_k": 0.737, "along_x_y_and_z_at_300_k_w_per_m_k": [0.739, 0.758, 0.716], "by_temperature_w_per_m_k": {"100 K": 0.426, "150 K": 0.55, "200 K": 0.636, "250 K": 0.696, "300 K": 0.737, "400 K": 0.788, "500 K": 0.815, "600 K": 0.832}, "notes_on_the_results": {"cautions": ["In this cell, some interpolated modes away from Γ are imaginary, and are left out."]}}, "dielectric_response": {"method": "Perturbation theory in r²SCAN+rVV10 by our DFT code, on a shifted 2×2×2 mesh, with the ions' part from the harmonic modes at Γ. One soft mode can dominate that part in a cell.", "known_error": "These weren't themselves checked against measurements. In 356 oxide cells both constants were a median 2% above those of a method in VASP, whose static constant erred by about 25% against measured oxides. That one was 1.6 to 1.8 times too high for five of nine films with much La or Zr, and only 0.4 to 0.6 of the four highest measured constants, those of Nb₂O₅, SrTa₂O₆, LaLuO₃ and a bismuth borate.", "electronic_dielectric_constant": 4.55, "static_dielectric_constant": 18.3, "mean_born_charges_e": {"In": 3.37, "O": -2.23, "W": 6.63, "Zn": 2.18}}, "run_times": ["r²SCAN+rVV10 relaxation, perturbation theory with a field and Allen–Feldman sums in our DFT code (103 atoms): 790 s on 16 vCPUs (AMD EPYC)."]}